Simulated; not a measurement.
{"formula": "PaOSCl", "space_group": "R3m", "property": "spin–orbit splittings at the band edges", "method": {"name": "r²SCAN with spin–orbit coupling", "program": "dft", "known_error": "In our tests on 11 semiconductors with no atom heavier than tellurium, r²SCAN's split-off energies were typically 5% under the measured ones (in Carrier and Wei, arXiv:cond-mat/0403409), while its gaps are usually too narrow, and its spin splittings have had only one test against measurement (Sakano et al., arXiv:1205.3005)."}, "notes": ["The bands, and so the gap, were made self-consistent with spin–orbit coupling, with no atom moved.", "Coordinates of k are in the reciprocal axes of the conventional cell.", "The remaining notes are on the crystal's structure and ground state.", "Few compounds of Pa have been made, so a missing competing phase is likelier than usual.", "Where empty 5f levels set the gap, that in r²SCAN+rVV10 can be far narrower than a hybrid functional's, and we haven't tested it against measurement.", "With spin–orbit coupling a gap in r²SCAN+rVV10 is usually too narrow, so it needn't be nearer the real one than the gap without."], "values": {"r²SCAN_gap_without_the_coupling_eV": 1.97, "r²SCAN_gap_with_the_coupling_eV": 1.67, "valence_top_at": "Γ", "conduction_bottom_at": "near k = (0.33, 0.33, 0.25)", "valence_spin_splitting_meV": 0, "valence_spin_splitting_coefficient_α_eV_Å": "under 0.05", "conduction_spin_splitting_meV": 200}, "structure": {"cell": {"a": 3.815, "c": 19.823}, "sites": [["Pa", "3a", 0, 0, 0], ["O", "3a", 0, 0, 0.3228], ["S", "3a", 0, 0, 0.7499], ["Cl", "3a", 0, 0, 0.565]], "relaxed_in": "r²SCAN+rVV10", "starting_structure": "a calculated one from the Alexandria database"}, "ground_state": {"method": "r²SCAN+rVV10", "program": "dft", "energy_above_hull_meV_per_atom": 8, "magnetic_order": "none"}, "notes_on_the_results": {"notes": ["Without the coupling, neither edge is a threefold level that lies clear of the other bands, so no split-off energy is given.", "Spins at the valence edge: the band's two branches lie within 1 meV of each other. Near Γ they have no splitting that is linear in k, or one with a coefficient under 0.05 eV Å. The fit gives about 0.005, which is too small to be resolved here.", "Spins at the conduction edge: the band's two branches lie 202 meV apart, with their spins along [0 1 −3]. The edge is a valley away from the k-points at which time reversal makes them meet, so it has no linear coefficient. Of such points the band comes nearest to the edge at the zone-boundary point k = (0.5, 0, 0.5), 189 meV higher, near which its branches part by 2αk, with α of 0.28 eV Å across [2 1 3] and next to nothing along it."]}, "run_times": {"this_property": ["r²SCAN single point, 2 runs (4 atoms): 7 s (108 k-points) and 14 s (500 k-points) on 4 vCPUs (Intel Xeon).", "r²SCAN single point with band energies, 3 runs (4 atoms, 108 k-points): from 7 s (bands at 19 k-points) to 13 s (bands at 90 k-points) on 4 vCPUs (Intel Xeon), summing to 29 s.", "r²SCAN+SOC single point with band energies (4 atoms, 108 k-points, with a search for the band edges over many further k-points): 22 s on 4 vCPUs (Intel Xeon).", "Together these used 4.8 vCPU-minutes."]}}